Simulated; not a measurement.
{"material": "Al0.75Sc0.25N with Gd on 8.33% of the cation sites, stress-free", "wanted": "its permittivity, stiffness and piezoelectric constants", "series": ["Wurtzites with 4 Gd on cation sites, in a cell of 48 formula units, stress-free: the host changes", "Al0.75Sc0.25N with 4 X on cation sites, in a cell of 48 formula units, stress-free: the element X changes", "Al0.75Sc0.25N with n Gd on cation sites, in a cell of 48 formula units, stress-free: the number n changes"], "method": "Plane-wave PAW DFT in our DFT code, at 0 K, in a neutral periodic cell of 48 formula units, Al32Sc12Gd4N48, with a smooth cutoff centred at 570 eV (510 in HSE06). Structures were searched with the learned potential PET-MAD, and relaxed on the forces of r²SCAN+rVV10. The cations are in one fixed quasi-random arrangement. The cell's a and c are relaxed, and it keeps its hexagonal shape. The 4f shell of Gd is held in the core. Values in r²SCAN, PBEsol, LDA and HSE06 are each relaxed again in that functional, on its own lattice. Gaps are between the last filled and the first empty level on four k-points that include Γ, after a search for lower electronic states. Optical permittivities and Born charges are by perturbation theory, on k-points that our DFT code refines. The ions' harmonic response, the stiffness and the Berry phases are by finite differences on the k-point (¼, ¼, ¼), and in HSE06 on those four points.", "definitions": "Permittivities are relative and at fixed strain, stiffnesses are at fixed field, and piezoelectric constants are the proper ones. All are those of one domain, with no part from moving walls, hopping defects or a change of phase. Axis 3 is c, from a cation to the anion that it bonds along c, and the tensors are averaged about it. d33f = e33/C33 and e31f = e31 − e33·C13/C33 are a clamped film's, kt² = e33²/(e33² + ε₀·ε33·C33), and the sound speed is the longitudinal one at open circuit. The effective polar frequency is that at which one vibration with all the Born charges' strength would give the ions' part of the permittivity. The shifts are means along axis 3, for a field or a strain along it, and linearity is tested only there. Coordinations are Hoppe's effective ones.", "known_errors": ["Mean errors of r²SCAN+rVV10 against measurements at room temperature, with marks that were set beforehand: undoped wurtzites' stiffness, 5% on 15 values (mark 10%); undoped wurtzites' piezoelectric constants, 17% on 6 values (mark 20%); undoped wurtzites' static permittivity, 8% on 5 values (mark 15%); AlScN's stiffness, 5% on 14 values (mark 10%) and 8% on 6 changes with doping (mark 50%); AlScN's piezoelectric constants e, 10% on 11 values (mark 20%) and 22% on 2 changes with doping (mark 50%); AlScN's piezoelectric constants d, 13% on 7 values (mark 30%); d33 in wurtzite alloys other than AlScN, 57% on 4 values (mark 30%), which misses; their gain in d33, 37% on 6 changes with doping (mark 50%); AlN alloys' coupling, 36% on 7 values (mark 30%) and 65% on 2 changes with doping (mark 50%), which misses; AlN alloys' sound speed, 6% on 5 values (mark 7%) and 20% on 3 changes with doping (mark 50%); AlN alloys' static permittivity, 19% on 8 values (mark 20%); wurtzites' optical permittivity, 12% on 11 values (mark 10%) and 37% on 5 changes with doping (mark 50%), which misses.", "For AlN and its alloys alone, the sizes were off by these amounts: static permittivity −35 to +15% (9 values); constants e −13 to +24% (14 values); constants d −22 to +28% (9 values); coupling −4 to +94% (7 values); stiffness −16 to +14% (19 values); optical permittivity −6 to −3% (3 values).", "Most alloys' measured values are films' or resonators', and laboratories differ by up to about half, so that error may not all be the method's. Strained films, GaN's piezoelectric constants and hosts other than AlN, GaN and ZnO weren't checked against measurements.", "Against denser k-meshes, in three alloys, the semilocal permittivities, stiffnesses and e33 moved by 0.2% at most, and the shears' e by under 2%.", "In 8 polar cells VASP, along our DFT code's patterns of shifts, differed on average by 12.6% in the ions' part of ε33, 1.2% in e33 and 0.3% in C33.", "In 12 nitride alloys, the standard deviation between two or three quasi-random arrangements was 0 to 8% in e33, 1 to 12% in d33f and 0 to 5% in ε33."], "phases": {"wurtzite": {"static_permittivity_33": {"r²SCAN+rVV10": 13.34, "r²SCAN": 13.37, "PBEsol": 14.26, "LDA": 14.03, "HSE06": 13.22}, "static_permittivity_11": {"r²SCAN+rVV10": 9.83, "r²SCAN": 9.87, "PBEsol": 10.39, "LDA": 10.21, "HSE06": 9.62}, "optical_permittivity_33": {"r²SCAN+rVV10": 5.28, "r²SCAN": 5.26, "PBEsol": 5.8, "LDA": 5.74, "HSE06": 5.02}, "optical_permittivity_11": {"r²SCAN+rVV10": 5.11, "r²SCAN": 5.08, "PBEsol": 5.56, "LDA": 5.52, "HSE06": 4.85}, "e33_C_per_m2": {"r²SCAN+rVV10": 2.31, "r²SCAN": 2.23, "PBEsol": 2.45, "LDA": 2.57, "HSE06": 2.32}, "e31_C_per_m2": {"r²SCAN+rVV10": -0.71, "r²SCAN": -0.69, "PBEsol": -0.73, "LDA": -0.77, "HSE06": -0.7}, "e15_C_per_m2": {"r²SCAN+rVV10": -0.32, "r²SCAN": -0.3, "PBEsol": -0.32, "LDA": -0.34, "HSE06": -0.31}, "d33_pm_per_V": {"r²SCAN+rVV10": 17.5, "r²SCAN": 16.6, "PBEsol": 22.1, "LDA": 22.8, "HSE06": 17.9}, "d31_pm_per_V": {"r²SCAN+rVV10": -6.7, "r²SCAN": -6.4, "PBEsol": -8.4, "LDA": -8.7, "HSE06": -6.8}, "d15_pm_per_V": {"r²SCAN+rVV10": -3.5, "r²SCAN": -3.3, "PBEsol": -3.7, "LDA": -3.7, "HSE06": -3.2}, "d33f_pm_per_V": {"r²SCAN+rVV10": 10.09, "r²SCAN": 9.74, "PBEsol": 11.94, "LDA": 12.04, "HSE06": 10.31}, "e31f_C_per_m2": {"r²SCAN+rVV10": -1.99, "r²SCAN": -1.89, "PBEsol": -2.23, "LDA": -2.37, "HSE06": -2.01}, "thickness_coupling_kt2_percent": {"r²SCAN+rVV10": 16.5, "r²SCAN": 15.5, "PBEsol": 18.8, "LDA": 19.9, "HSE06": 17.0}, "C33_GPa": {"r²SCAN+rVV10": 229, "r²SCAN": 229, "PBEsol": 206, "LDA": 213, "HSE06": 226}, "C11_GPa": {"r²SCAN+rVV10": 288, "r²SCAN": 288, "PBEsol": 274, "LDA": 286, "HSE06": 291}, "C12_GPa": {"r²SCAN+rVV10": 147, "r²SCAN": 143, "PBEsol": 144, "LDA": 153, "HSE06": 145}, "C13_GPa": {"r²SCAN+rVV10": 127, "r²SCAN": 124, "PBEsol": 125, "LDA": 133, "HSE06": 126}, "C44_GPa": {"r²SCAN+rVV10": 93, "r²SCAN": 93, "PBEsol": 87, "LDA": 91, "HSE06": 95}, "sound_speed_along_c_km_per_s": {"r²SCAN+rVV10": 8.31, "r²SCAN": 8.29, "PBEsol": 7.99, "LDA": 8.09, "HSE06": 8.28}, "gap_eV": {"r²SCAN+rVV10": 3.53, "r²SCAN": 3.56, "PBEsol": 3.08, "LDA": 3.04, "HSE06": 4.41}, "lattice_constants_A": {"r²SCAN+rVV10": [3.285, 5.051], "r²SCAN": [3.288, 5.066], "PBEsol": [3.291, 5.033], "LDA": [3.266, 4.984], "HSE06": [3.287, 5.049]}, "what_explains_them_in_r²SCAN+rVV10": {"c_over_a": 1.538, "mean_u": 0.3943, "least_and_most_buckling_of_a_column_A": [0.28, 0.66], "volume_per_cation_site_A3": 23.6, "density_g_per_cm3": 3.965, "by_element": {"Al": {"coordination": 4.0, "bond_A": 1.91, "bader_charge_e": 2.49, "born_charge_11_33_e": [2.64, 2.74], "shift_against_N_pm_per_MV_per_cm": 0.27, "shift_against_N_pm_per_percent_of_strain": 0.96}, "Gd": {"coordination": 4.1, "bond_A": 2.232, "bader_charge_e": 1.86, "born_charge_11_33_e": [3.18, 3.34], "shift_against_N_pm_per_MV_per_cm": 0.4, "shift_against_N_pm_per_percent_of_strain": 1.92}, "Sc": {"coordination": 4.0, "bond_A": 2.086, "bader_charge_e": 1.88, "born_charge_11_33_e": [3.03, 3.3], "shift_against_N_pm_per_MV_per_cm": 0.51, "shift_against_N_pm_per_percent_of_strain": 2.33}, "N": {"coordination": 3.7, "bond_A": 1.951, "bader_charge_e": -2.29, "born_charge_11_33_e": [-2.78, -2.93]}}, "largest_shear_stress_that_the_held_shape_leaves_GPa": 0.6, "effective_polar_frequency_11_33_per_cm": [588, 475], "ions'_part_of_the_permittivity_33": {"linear": 8.06, "between fields of ±1 MV/cm": 8.04}, "with_the_ions_clamped": {"e33_C_per_m2": -0.52, "C33_GPa": 366}, "ions'_part_of_e33_C_per_m2": {"linear": 2.83, "between strains of ±0.5%": 2.83}}}}, "changes": {"from": "AlN with Sc on 25% of the cation sites, stress-free", "the wurtzite phase's static permittivity along c": {"r²SCAN+rVV10": 1.37, "r²SCAN": 1.39, "PBEsol": 1.46, "LDA": 1.45, "HSE06": 1.36, "methods_agree_on_the_sign": "yes"}, "the wurtzite phase's e33, in C/m²": {"r²SCAN+rVV10": 0.06, "r²SCAN": 0.06, "PBEsol": 0.09, "LDA": 0.08, "HSE06": 0.05, "methods_agree_on_the_sign": "yes"}, "the wurtzite phase's d33 with its plane clamped, in pm/V": {"r²SCAN+rVV10": 1.03, "r²SCAN": 1.08, "PBEsol": 1.39, "LDA": 1.2, "HSE06": 1.11, "methods_agree_on_the_sign": "yes"}, "the wurtzite phase's thickness coupling kt², in %": {"r²SCAN+rVV10": 0.4, "r²SCAN": 0.5, "PBEsol": 0.8, "LDA": 0.4, "HSE06": 0.4, "methods_agree_on_the_sign": "yes"}, "the wurtzite phase's C33, in GPa": {"r²SCAN+rVV10": -19, "r²SCAN": -22, "PBEsol": -18, "LDA": -17, "HSE06": -20, "methods_agree_on_the_sign": "yes"}}, "r²SCAN+rVV10_structure_of_the_wurtzite_phase": {"cell_A": [[9.854, 0.0, 0.0], [0.0, 11.379, 0.0], [0.0, 0.0, 10.101]], "fractional_positions": {"Al": "0.0007 0.0030 0.0010; 0.1610 0.2472 0.0126; 0.9996 0.1589 0.2524; 0.1629 0.4038 0.2537; 0.9938 0.9976 0.5010; 0.1552 0.2448 0.4969; 0.9971 0.1503 0.7508; 0.0013 0.4918 0.0148; 0.1609 0.9249 0.2564; 0.9977 0.5025 0.5037; 0.1590 0.7550 0.5151; 0.9899 0.6716 0.7522; 0.1604 0.9196 0.7470; 0.3341 0.1732 0.2641; 0.5042 0.4084 0.2656; 0.5105 0.2451 0.5008; 0.3301 0.4942 0.0213; 0.5007 0.7609 0.9983; 0.5075 0.9257 0.2568; 0.5076 0.7575 0.5042; 0.5006 0.9168 0.7461; 0.8410 0.2395 0.0073; 0.6666 0.1616 0.2564; 0.6729 0.9973 0.5046; 0.8351 0.2351 0.4999; 0.6745 0.1546 0.7468; 0.8326 0.7619 0.9950; 0.8307 0.9273 0.2526; 0.6708 0.5065 0.5066; 0.8347 0.7546 0.5101; 0.6707 0.6862 0.7480; 0.8390 0.9175 0.7491", "Gd": "0.1712 0.4121 0.7557; 0.0019 0.6770 0.2452; 0.8359 0.4037 0.7398; 0.6625 0.5098 0.9885", "Sc": "0.1635 0.7530 0.9766; 0.3241 0.0006 0.0106; 0.4977 0.2481 0.9975; 0.3323 0.9944 0.4802; 0.3306 0.1563 0.7352; 0.4997 0.4155 0.7290; 0.3373 0.6799 0.2381; 0.3306 0.5027 0.4729; 0.3435 0.6722 0.7427; 0.6709 0.9960 0.9908; 0.8309 0.4050 0.2537; 0.6639 0.6787 0.2521", "N": "0.9998 0.0009 0.1923; 0.1652 0.2409 0.2025; 0.9977 0.1583 0.4384; 0.1472 0.4072 0.4454; 0.9988 0.9937 0.6886; 0.1473 0.2286 0.6809; 0.0022 0.1646 0.9447; 0.1668 0.4150 0.9802; 0.0078 0.4860 0.2007; 0.1797 0.7787 0.1771; 0.9983 0.6693 0.4666; 0.1449 0.9094 0.4425; 0.0029 0.5206 0.6879; 0.1534 0.7562 0.7105; 0.9799 0.6547 0.9504; 0.1541 0.9289 0.9323; 0.3336 0.0073 0.2294; 0.5022 0.2476 0.2101; 0.3337 0.1818 0.4536; 0.5186 0.4097 0.4565; 0.3313 0.9803 0.6886; 0.5182 0.2355 0.6888; 0.3168 0.1710 0.9447; 0.4712 0.4155 0.9357; 0.3345 0.4858 0.2193; 0.5020 0.7744 0.1849; 0.3319 0.6914 0.4535; 0.5205 0.9136 0.4424; 0.3396 0.5088 0.6716; 0.5153 0.7624 0.6885; 0.3487 0.6563 0.9626; 0.4895 0.9148 0.9334; 0.6657 0.0051 0.1993; 0.8332 0.2286 0.1963; 0.6694 0.1597 0.4445; 0.8323 0.4114 0.4706; 0.6688 0.9932 0.6982; 0.8370 0.2133 0.6823; 0.6815 0.1712 0.9346; 0.8525 0.4002 0.9681; 0.6538 0.4989 0.2112; 0.8216 0.7758 0.1807; 0.6714 0.6702 0.4577; 0.8331 0.9165 0.4442; 0.6620 0.5251 0.7014; 0.8352 0.7583 0.6968; 0.6665 0.7016 0.9367; 0.8521 0.9176 0.9356"}}, "run_times": ["one phase's search with PET-MAD, and its r²SCAN+rVV10 relaxations in our DFT code, 2 runs (96 atoms): 142 to 230 s each on 8 vCPUs (AMD EPYC).", "r²SCAN+rVV10 relaxations and responses to fields and strains, for 1 phase, in our DFT code (96 atoms): 973 s on 16 vCPUs (AMD EPYC).", "the phases relaxed again in r²SCAN, in our DFT code, with steps from PET-MAD (96 atoms): 55 s on 8 vCPUs (AMD EPYC).", "r²SCAN relaxations and responses to fields and strains, for 1 phase, in our DFT code (96 atoms): 401 s on 16 vCPUs (AMD EPYC).", "the phases relaxed again in PBEsol, in our DFT code, with steps from PET-MAD (96 atoms): 44 s on 8 vCPUs (AMD EPYC).", "PBEsol relaxations and responses to fields and strains, for 1 phase, in our DFT code (96 atoms): 320 s on 16 vCPUs (AMD EPYC).", "the phases relaxed again in LDA, in our DFT code, with steps from PET-MAD (96 atoms): 65 s on 8 vCPUs (AMD EPYC).", "LDA relaxations and responses to fields and strains, for 1 phase, in our DFT code (96 atoms): 239 s on 16 vCPUs (AMD EPYC).", "HSE06 relaxations and responses to fields and strains, for 1 phase, in our DFT code (96 atoms): 144 s on one H200."]}